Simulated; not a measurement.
{"property": "migration barrier of a dopant or an impurity", "host": "Sc2O3", "host_structure": "bixbyite", "guest": "Ti", "defect": "interstitial Ti", "charge": 4, "unpaired_electrons": 0, "choice_of_charge": "A rough first look in r²SCAN tried the charges +4, +3 and +2. This one was taken as the lowest of those over part of the gap. It needn't be the stable one at a given Fermi level.", "definition": "The highest point of the lowest path that was found on which the guest can travel without end in at least one direction, counted from the defect's lowest form (a form is a relaxed local minimum), at a fixed charge and spin. As for diffusion in equilibrium, the path needn't pass through that form, though a guest that starts there has to get out of it first. The guest may take a host atom's site while that atom stays beside it (within 3.3 Å for the lowest form, unless the path has a lower one, and about 4.7 Å on the way, or 0.3 Å more in the larger cell). It leaves out the energy to form the defect, and any trapping at others.", "method": "Plane-wave PAW DFT in our DFT code, on the host's r²SCAN lattice, with the supercell fixed and all atoms free. Forms were relaxed from many starts and joined by climbing-image elastic bands, in r²SCAN at 420 eV, in 80 sites with one mean-value k-point. The search then went on from its low forms and hops in 320 sites with the Γ point. In all it took 203 relaxations and 125 bands in r²SCAN. r²SCAN's barrier is from single points on the deciding structures, at 520 eV with one mean-value k-point. HSE06's adds to each of those the change from r²SCAN to HSE06 in the 80-site cell, where both relaxed the forms and the bands. HSE06 had no search of its own. The barrier has no spin polarisation. Single points at 420 eV, with the searches' k-points, then tested the lowest form and the highest saddle against r²SCAN's triplet and, if that lay under 2.5 eV above, against a start with opposite spins. Warnings about magnetism can come from those. A charged cell has a uniform background, and no correction, which would nearly cancel in a barrier. There is no zero-point, thermal, spin–orbit or added dispersion term.", "known_errors": "Against measured barriers of interstitials, r²SCAN missed 13 in covalent semiconductors, mostly silicon, by 0.11 eV on average (at worst 0.75 too low); 5 of H, Li and He in TiO₂, SnO₂ and In₂O₃ by 0.42 eV on average (at worst 1.15 too low); and 10 loosely measured ones, most in nitrides, by 0.43 eV on average (at worst 1.15 too low). HSE06 did about as well. None was of a halogen or in HfO₂, ZrO₂ or Al₂O₃, and a measured barrier can include trapping or be along a harder direction. The search can miss a lower form or path. A second one, with other random starts and twice the effort, moved 3 of 97 barriers by over 0.1 eV. VASP, on the same structures, came within 0.02 eV of 18 r²SCAN barriers of closed-shell defects in hosts with a gap, on average, and 0.11 at worst.", "doubts": ["Some of these results are doubtful; see the notes after them."], "migration_barrier_eV": {"r2SCAN": 1.69, "HSE06": 1.58}, "r2SCAN_barrier_is_for_travel": "in all three dimensions", "directions": {"about": "These are r²SCAN's as relaxed, and those by extent count from form A. Directions and planes are in the conventional cell, and stand for their equivalents, which together may span more dimensions than one path does. All but the lowest had a lighter search, and so are upper bounds.", "r2SCAN_barriers_by_extent_of_travel_eV": {"in all three dimensions": 1.69}}, "path": {"about": "Structures and energies here are r²SCAN's as relaxed, before the final single points, and energies count from form A. A letter stands for all of a form's copies by symmetry, and a hop may be taken either way. Up to five of the lowest forms are listed, with those on the path. Other atoms than those named may lie well off their sites.", "forms": {"A": {"r2SCAN_energy_eV": 0.0, "is": "Ti between the sites. Nearest to the guest are 6 O at 1.91 to 2.06 Å."}, "B": {"r2SCAN_energy_eV": 0.09, "is": "Ti 0.3 Å from a site of Sc, with a displaced Sc atom 2.7 Å from it. Nearest to the guest are 5 O at 1.82 to 2.18 Å."}, "C": {"r2SCAN_energy_eV": 0.09, "is": "Ti 0.5 Å from a site of Sc, with a displaced Sc atom 2.6 Å from it. Nearest to the guest are 3 O at 1.84 Å and 3 O at 2.22 Å."}, "D": {"r2SCAN_energy_eV": 0.46, "is": "Ti between the sites. Nearest to the guest are 6 O at 1.96 Å."}, "E": {"r2SCAN_energy_eV": 0.56, "is": "Ti between the sites, with a displaced Sc atom 3.0 Å from it. Nearest to the guest are 5 O at 1.84 to 2.05 Å."}, "F": {"r2SCAN_energy_eV": 0.6, "is": "Ti between the sites. Nearest to the guest are 4 O at 1.80 to 1.85 Å."}}, "hops": [{"hop": 1, "between": ["E", "A"], "largest_moves": "Sc by 1.1 Å and Ti by 1.0 Å", "r2SCAN_energies_along_it_eV": [0.56, 0.75, 0.43, 0.29, 0.0]}, {"hop": 2, "between": ["E", "F"], "largest_moves": "Ti by 1.5 Å and Sc by 1.5 Å", "r2SCAN_energies_along_it_eV": [0.56, 0.81, 1.28, 1.69, 1.41, 0.98, 0.6], "is_the_highest": true}], "a_sequence_of_hops_that_repeats": [1, 2, 2, 1], "at_the_highest_saddle": "Nearest to the guest are 5 O at 1.83 to 2.08 Å."}, "r2SCAN_as_relaxed_by_sites_in_the_supercell_eV": {"80": 2.09, "320": 1.69, "80, for the larger cell's form and saddle": 2.13}, "structures": {"about": "The cells are the host's r²SCAN ones. The atoms are those within 4.5 Å of the guest, in Å from it, as r²SCAN relaxed them. The saddle needn't lie beside the lowest form.", "space_group": "Ia-3 (206)", "conventional_cell_ang": [[9.835, 0.0, 0.0], [0.0, 9.835, 0.0], [0.0, 0.0, 9.835]], "supercell_ang": [[-9.835, 9.835, 9.835], [9.835, -9.835, 9.835], [9.835, 9.835, -9.835]], "lowest_form": ["Ti 0.00 0.00 0.00", "O 0.09 -1.91 -0.06", "O -1.91 0.06 -0.09", "O 0.06 0.09 1.91", "O -0.16 0.15 -2.05", "O 0.15 2.05 0.16", "O 2.05 -0.16 -0.15", "Sc -1.55 -1.55 1.55", "Sc -1.31 1.84 -1.47", "Sc 1.47 -1.31 -1.84", "Sc 1.84 1.47 1.31", "O -2.54 -2.64 0.22", "O -2.64 -0.22 2.54", "O -0.22 -2.54 2.64", "Sc -1.21 -3.30 -1.31", "Sc -3.30 1.31 1.21", "Sc 1.31 -1.21 3.30", "O 2.47 0.16 -2.84", "O 0.16 2.84 -2.47", "O 2.84 2.47 -0.16", "O 0.15 -2.57 -2.78", "O -2.57 2.78 -0.15", "O 2.78 0.15 2.57", "Sc -3.71 -1.23 -0.95", "Sc 0.95 -3.71 1.23", "Sc -1.23 0.95 3.71", "Sc 0.96 1.33 -3.75", "Sc 1.33 3.75 -0.96", "Sc 3.75 0.96 -1.33", "O -2.55 -2.10 -2.43", "O -2.10 2.43 2.55", "O 2.43 -2.55 2.10", "Sc -1.21 -1.21 -3.77", "Sc -1.21 3.77 1.21", "Sc 3.77 -1.21 1.21"], "highest_saddle": ["Ti 0.00 0.00 0.00", "O -1.27 1.29 0.19", "O 1.34 -1.30 0.24", "O 0.82 0.95 -1.41", "O -1.06 -0.87 -1.46", "O -1.30 -1.29 0.98", "O 0.83 0.75 2.19", "Sc 0.09 -2.61 -1.03", "Sc -2.80 -0.18 -0.39", "Sc -0.57 -0.66 2.73", "Sc 2.59 -0.35 -1.24", "Sc -0.21 2.82 -0.80", "O 1.26 -1.67 -2.41", "Sc -0.11 -0.27 -3.28", "O 3.41 0.64 0.32", "O 1.10 3.32 0.75", "O -1.80 0.89 3.08", "Sc -2.34 2.34 1.69", "Sc 2.59 2.16 1.57", "O 1.00 -1.79 3.20", "Sc 2.02 -2.83 1.68", "O 0.83 -3.94 0.24", "O -3.84 1.17 0.74", "O -1.57 3.86 0.37", "O -3.67 0.63 -1.97", "O -1.46 3.32 -2.35", "O 3.48 1.11 -2.36", "O 1.24 3.71 -1.99", "Sc -2.99 -2.74 1.69", "O -4.10 -1.56 0.28", "Sc 2.36 -0.32 3.72", "O -1.15 -3.84 -1.96", "Sc 2.03 2.28 -3.29"]}, "notes_on_the_results": {"doubts": ["r²SCAN's barrier changed by -0.44 eV from the smaller supercell to the larger, so it may not be converged in the cell's size.", "In r²SCAN a form with the displaced host atom further from the guest, or the host further rearranged, lies up to 0.1 eV below the lowest compact form. It isn't the zero here, so the barrier may be too low by that much, or the defect may break up before it travels."]}, "warnings_in_any_run_including_those_set_aside": {"cutoff_below_recommended": "The cutoff of 420 eV is below the recommended 500 eV.", "changed_orbitals": "An atom's p, d or f electrons moved to other orbitals or atoms between two SCF runs.", "neb_end_point": "The last end point is at least 0.544 eV higher than another geometry on the same side of the energy maximum, so the barrier from this end point is underestimated."}, "run_times": ["a first look at one charge, with several r²SCAN relaxations side by side, in our DFT code (81 atoms): 223 s on 16 vCPUs (AMD EPYC).", "a stretch of the search, which is many r²SCAN relaxations and elastic bands, in our DFT code, 4 runs (81 to 321 atoms): 2,025 to 6,483 s each on 16 vCPUs (AMD EPYC).", "r²SCAN single point, in our DFT code, 2 runs (81 atoms): 21 to 24 s each on 16 vCPUs (AMD EPYC).", "r²SCAN single point, at the higher cutoff and on the finer mesh, in our DFT code, 3 runs (321 atoms): 126 to 162 s each on 16 vCPUs (AMD EPYC).", "relaxations in r²SCAN and then in HSE06, in our DFT code, 2 runs (81 atoms): 80 to 86 s each on 16 vCPUs (AMD EPYC).", "elastic bands in r²SCAN and then in HSE06, with their ends' relaxations, in our DFT code (81 atoms): 365 s on 16 vCPUs (AMD EPYC).", "HSE06 single point, in our DFT code (81 atoms): 57 s on 16 vCPUs (AMD EPYC).", "r²SCAN single points that test a closed shell against spin-polarised states, in our DFT code, 3 runs (81 to 321 atoms): 51 to 404 s each on 16 vCPUs (AMD EPYC)."]}